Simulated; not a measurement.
{"formula": "LaYPd2As2", "space_group": "P-3m1", "property": "optical response and colour of a metal", "method": {"name": "r²SCAN", "program": "dft", "known_error": "In our tests on 21 metals, its reflectance near 633 nm missed the measured one by 4 percentage points in the median, but by 19 to 28 in copper, TiN and AuAl₂, and in an earlier test by 38 in VN."}, "notes": ["The spectrum is that of independent particles, without local fields or spin–orbit coupling. The free electrons' damping isn't calculated, but taken as 0.1 eV. The transitions between bands are smeared by 0.1 eV, and their lifetimes, which would smooth peaks and dips, are left out.", "A reflectance is a flat surface's at normal incidence, and the colour is that of its mirror reflection in daylight. They and ε are means over polarisations. The film is free-standing and has that mean ε, and the sunlight is AM1.5G. The sphere is far smaller than the wavelength, and a value for a range is a mean over photon energy. The dip is the lowest clear local minimum from 390 to 750 nm, and its place is only rough.", "r²SCAN misplaces the f levels of La, so the transitions from or to them are unreliable.", "The lowest plasmon is taken as the first energy at which ε₁ rises through zero with an ε₂ under 2, or under 5 if that zero is sharp. The strongest peak of energy loss can lie far higher. Over 8 eV ε₁ often grazes zero, so the plasmon can be many eV wide, and another zero could have counted. Its energy hasn't been tested against measurement."], "structure": {"cell": {"a": 4.356, "c": 7.737}, "sites": [["La", "1a", 0, 0, 0], ["Y", "1b", 0, 0, 0.5], ["Pd", "2d", "1/3", "2/3", 0.272], ["As", "2d", "1/3", "2/3", 0.7433]], "relaxed_in": "r²SCAN", "starting_structure": "a calculated one from the Alexandria database"}, "values": {"unscreened_plasma_energy_of_free_electrons_eV": 1.62, "least_unscreened_plasma_energy_over_polarisations_eV": 1.31, "polarisation_of_plasmon_and_onset": "across c", "lowest_plasmon_eV": 13.75, "interband_onset_eV": null, "reflectance_percent": {"450 nm": 39, "550 nm": 49, "633 nm": 52, "650 nm": 53}, "permittivity_at_633_nm": {"ε1": 8.5, "ε2": 23}, "dip_in_reflectance": {"wavelength_nm": 430, "reflectance_percent": 37}, "interband_ε2": {"0.5 eV": 5.9, "0.75 eV": 2.5, "1 eV": 3.8, "1.25 eV": 12, "1.5 eV": 18, "2 eV": 22, "3 eV": 11, "5 eV": 8.0}, "colour_CIELAB": {"L*": 75, "a*": 0, "b*": 11, "C*": 11}, "sunlight_absorbed_by_an_opaque_piece_percent": 54, "daylight_through_a_10_nm_film_percent": 25, "width_of_hyperbolic_range_eV": 0.0, "absorption_of_a_small_sphere_in_water_um2_per_um3": {"400 to 700 nm": 13, "700 to 1350 nm": 2.2}, "mean_interband_ε2_from_800_to_2500_nm": 7.8}, "ground_state": {"method": "r²SCAN", "program": "dft", "energy_above_hull_meV_per_atom": 7, "magnetic_order": "none"}, "notes_on_the_results": {"notes": ["The free electrons' plasma energy is 1.62 eV (1.7 across c and 1.3 along c). The plasmon is given for light polarised across c, where the crystal conducts best. That polarisation's ε₁ first rises through zero at 0.49 eV, but with an ε₂ of 11 that is too damped to count as a plasmon. The lowest zero that is sharp, or has little loss, is the plasmon at 13.75 eV.", "Up to 8 eV, the mean ε₂ of the transitions between bands has local peaks of 24 at 1.9 eV and 14 at 3.6 eV. For light polarised across c, the ε₂ of the transitions between bands is already over 1 at 0.3 eV, the lowest energy that is looked at, so no onset is given. A clear window, in which it stays under 1 just above the plasmon, is looked for only where the plasmon lies under 5 eV.", "At 633 nm, depending on the polarisation, it reflects 51% across c and 55% along c, a contrast of 4 points.", "The absorption of a small sphere of it in water has no strong, clear peak between 0.5 and 5 eV, but rises to 53 μm² per μm³ by 5 eV. The sphere's plasmon needs ε₁ near −3.5 and a small ε₂.", "From 3.62 eV to 4.46 eV, ε₁ is negative for one polarisation and positive for another, and that is the widest of several such stretches. But to count as hyperbolic it has to be larger in size than ε₂ in both, and no such range is 0.05 eV wide. Within that stretch it comes nearest at 3.71 eV, where ε is 2.3 + 13i across c and −2.3 + 13i along c."]}, "run_times": {"this_property": ["r²SCAN single point with independent-particle optics (6 atoms, 576 k-points, 109 bands, k·p interpolation between the k-points): 90 s on 4 vCPUs (AMD EPYC)."]}}